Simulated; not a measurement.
{"series": "Loss of a proton from Ag(I) with 1 × L, at a net charge of 0", "what_changes": "the ligand L", "about": "These values are gathered from the members' own records, and the series may have further members that aren't given here. A pair of members is compared in the methods that have both. The methods disagree on it if two put it in opposite orders, each by more than any stated margin, and it's otherwise too close to tell if one is within that margin. Signs are counted likewise. A percentage is null where the mean size is within the margin. Agreement between methods doesn't show that they're right.", "quantities": [{"quantity": "pKa, with 12 outer waters", "methods_and_checks": ["Single points in def2-TZVPD and SMD water, with any CCSD(T) in a local approximation (DLPNO) and near its basis limit, on B3LYP-D4's structures and vibrations of the lowest forms that a learned potential proposed, at 25 °C. Any CCSD(T) has ωB97M-V's outer waters. All methods share their arrangements, which scatter by about 6 kJ/mol a solute, so small differences between members may be chance. Against 183 pKa values of complexes and oxoacids that were measured, or follow from measured constants, ωB97M-V's values with 12 outer waters were 1.6 powers of ten off on average (26% of their mean size), with a mean error of −0.3. The other methods' average misses were: PBE0-D3(BJ) 2.2, r²SCAN-D4 2.6, CCSD(T) 2.1 (on 81). Between like-charged cases that differ only in the ion or the ligand, the 1548 changes were off by 55% of their measured mean size, and 90% of the 1221 of a power of ten or more had the right sign. Within one oxidation state, the 563 changes were off by 80% of their measured mean size, and 85% of the 362 of a power of ten or more had the right sign. The check of ωB97M-V, whose marks were 2 powers of ten, 50% and 85%, was missed. "], "members": [{"member": "5-aminotetrazolate", "note": "[Ag(CH₂N₅)(H₂O)] ⇌ [Ag(CH₂N₅)(OH)]⁻ + H⁺.", "ωB97M-V": 9.8, "PBE0-D3(BJ)": 8.5, "r²SCAN-D4": 6.9, "CCSD(T)": 9.4}, {"member": "acetate", "note": "[Ag(C₂H₃O₂)(H₂O)₂] ⇌ [Ag(C₂H₃O₂)(OH)]⁻ + H₂O + H⁺.", "ωB97M-V": 12.4, "PBE0-D3(BJ)": 10.5, "r²SCAN-D4": 9.2, "CCSD(T)": 11.3}, {"member": "acetylacetonate", "note": "[Ag(C₅H₇O₂)(H₂O)₂] ⇌ [Ag(C₅H₇O₂)(OH)]⁻ + H₂O + H⁺.", "ωB97M-V": 10.6, "PBE0-D3(BJ)": 8.6, "r²SCAN-D4": 7.4}, {"member": "chloride", "note": "[AgCl(H₂O)₃] ⇌ [AgCl(OH)]⁻ + 2 H₂O + H⁺.", "ωB97M-V": 11.4, "PBE0-D3(BJ)": 8.6, "r²SCAN-D4": 7.8}, {"member": "glycinate", "note": "[Ag(C₂H₄NO₂)(H₂O)₂] ⇌ [Ag(C₂H₄NO₂)(OH)]⁻ + H₂O + H⁺.", "ωB97M-V": 9.9, "PBE0-D3(BJ)": 9.0, "r²SCAN-D4": 7.4}, {"member": "malonate", "note": "[Ag(C₃H₃O₄)(H₂O)₃] ⇌ [Ag(C₃H₂O₄)(H₂O)]⁻ + 2 H₂O + H⁺.", "ωB97M-V": 3.1, "PBE0-D3(BJ)": 0.1, "r²SCAN-D4": 0.9}, {"member": "nitrate", "note": "[Ag(NO₃)(H₂O)₃] ⇌ [Ag(NO₃)(OH)(H₂O)]⁻ + H₂O + H⁺.", "ωB97M-V": 12.4, "PBE0-D3(BJ)": 11.5, "r²SCAN-D4": 9.3}, {"member": "oxalate", "note": "[Ag(C₂HO₄)(H₂O)₂] ⇌ [Ag(C₂O₄)(H₂O)₂]⁻ + H⁺.", "ωB97M-V": 2.2, "PBE0-D3(BJ)": 1.5, "r²SCAN-D4": 1.6, "CCSD(T)": 3.2}, {"member": "sulfate", "note": "[Ag(HSO₄)(H₂O)₃] ⇌ [Ag(SO₄)(H₂O)₃]⁻ + H⁺. Its record lists a doubt.", "ωB97M-V": 1.5, "PBE0-D3(BJ)": 1.8, "r²SCAN-D4": 1.0, "CCSD(T)": 2.2}], "agreement": {"margin": 0.5, "all methods": {"on_each_member's_sign": {"agree": 8, "disagree": 0, "too_close_to_tell": 1}, "on_each_pair's_order": {"agree": 26, "disagree": 2, "too_close_to_tell": 8}}, "PBE0-D3(BJ) against ωB97M-V": {"on_each_member's_sign": {"agree": 8, "disagree": 0, "too_close_to_tell": 1}, "on_each_pair's_order": {"agree": 26, "disagree": 2, "too_close_to_tell": 8}, "mean_difference": -1.47, "mean_absolute_difference_as_percent_of_the_mean_size": 18.8, "mean_absolute_difference_in_changes_between_members_as_percent_of_their_mean_size": 24.8}, "r²SCAN-D4 against ωB97M-V": {"on_each_member's_sign": {"agree": 9, "disagree": 0}, "on_each_pair's_order": {"agree": 28, "disagree": 1, "too_close_to_tell": 7}, "mean_difference": -2.42, "mean_absolute_difference_as_percent_of_the_mean_size": 29.7, "mean_absolute_difference_in_changes_between_members_as_percent_of_their_mean_size": 24.9}, "CCSD(T) against ωB97M-V": {"on_each_member's_sign": {"agree": 4, "disagree": 0}, "on_each_pair's_order": {"agree": 6, "disagree": 0}, "mean_difference": 0.05, "mean_absolute_difference_as_percent_of_the_mean_size": 12.4, "mean_absolute_difference_in_changes_between_members_as_percent_of_their_mean_size": 18.4}}}, {"quantity": "pKa, with no outer waters", "methods_and_checks": ["Single points in def2-TZVPD and SMD water, with any CCSD(T) in a local approximation (DLPNO) and near its basis limit, on B3LYP-D4's structures and vibrations of the lowest forms that a learned potential proposed, at 25 °C. Each species' form was chosen by ωB97M-V, allowing for outer waters, and so needn't be its lowest without them, or in another method. Against 184 pKa values of complexes and oxoacids that were measured, or follow from measured constants, ωB97M-V's values with no outer waters were 3.7 powers of ten off on average (61% of their mean size), with a mean error of −1.6. The other methods' average misses were: PBE0-D3(BJ) 3.7, r²SCAN-D4 3.6, LC-ωPBE-D3(BJ) 3.8, CCSD(T) 4.3 (on 98). Between like-charged cases that differ only in the ion or the ligand, the 1583 changes were off by 91% of their measured mean size, and 87% of the 1256 of a power of ten or more had the right sign. Within one oxidation state, the 564 changes were off by 118% of their measured mean size, and 85% of the 363 of a power of ten or more had the right sign. The check of ωB97M-V, whose marks were 2 powers of ten, 50% and 85%, was missed. "], "members": [{"member": "5-aminotetrazolate", "note": "[Ag(CH₂N₅)(H₂O)] ⇌ [Ag(CH₂N₅)(OH)]⁻ + H⁺.", "ωB97M-V": 9.9, "PBE0-D3(BJ)": 11.8, "r²SCAN-D4": 9.4, "LC-ωPBE-D3(BJ)": 12.4, "CCSD(T)": 11.1}, {"member": "acetate", "note": "[Ag(C₂H₃O₂)(H₂O)₂] ⇌ [Ag(C₂H₃O₂)(OH)]⁻ + H₂O + H⁺.", "ωB97M-V": 9.6, "PBE0-D3(BJ)": 10.9, "r²SCAN-D4": 9.2, "LC-ωPBE-D3(BJ)": 11.4, "CCSD(T)": 10.1}, {"member": "acetylacetonate", "note": "[Ag(C₅H₇O₂)(H₂O)] ⇌ [Ag(C₅H₇O₂)(OH)]⁻ + H⁺.", "ωB97M-V": 10.9, "PBE0-D3(BJ)": 13.1, "r²SCAN-D4": 10.8, "LC-ωPBE-D3(BJ)": 13.5, "CCSD(T)": 13.0}, {"member": "chloride", "note": "[AgCl(H₂O)₂] ⇌ [AgCl(OH)]⁻ + H₂O + H⁺.", "ωB97M-V": 10.5, "PBE0-D3(BJ)": 12.1, "r²SCAN-D4": 10.5, "LC-ωPBE-D3(BJ)": 12.5, "CCSD(T)": 11.4}, {"member": "glycinate", "note": "[Ag(C₂H₄NO₂)(H₂O)₃] ⇌ [Ag(C₂H₄NO₂)(OH)]⁻ + 2 H₂O + H⁺.", "ωB97M-V": 9.2, "PBE0-D3(BJ)": 10.7, "r²SCAN-D4": 9.6, "LC-ωPBE-D3(BJ)": 10.4, "CCSD(T)": 8.5}, {"member": "malonate", "note": "[Ag(C₃H₃O₄)(H₂O)₂] ⇌ [Ag(C₃H₂O₄)(H₂O)₂]⁻ + H⁺.", "ωB97M-V": 7.1, "PBE0-D3(BJ)": 10.6, "r²SCAN-D4": 9.0, "LC-ωPBE-D3(BJ)": 10.3, "CCSD(T)": 9.8}, {"member": "nitrate", "note": "[Ag(NO₃)(H₂O)₃] ⇌ [Ag(NO₃)(OH)]⁻ + 2 H₂O + H⁺.", "ωB97M-V": 9.3, "PBE0-D3(BJ)": 10.6, "r²SCAN-D4": 8.7, "LC-ωPBE-D3(BJ)": 10.7, "CCSD(T)": 8.9}, {"member": "oxalate", "note": "[Ag(C₂HO₄)(H₂O)₂] ⇌ [Ag(C₂O₄)(H₂O)₂]⁻ + H⁺.", "ωB97M-V": 2.8, "PBE0-D3(BJ)": 6.2, "r²SCAN-D4": 4.8, "LC-ωPBE-D3(BJ)": 5.3, "CCSD(T)": 5.5}, {"member": "sulfate", "note": "[Ag(HSO₄)(H₂O)₃] ⇌ [Ag(SO₄)(H₂O)₃]⁻ + H⁺. Its record lists a doubt.", "ωB97M-V": 0.5, "PBE0-D3(BJ)": 3.3, "r²SCAN-D4": 2.0, "LC-ωPBE-D3(BJ)": 3.1, "CCSD(T)": 2.8}], "agreement": {"margin": 0.5, "all methods": {"on_each_member's_sign": {"agree": 8, "disagree": 0, "too_close_to_tell": 1}, "on_each_pair's_order": {"agree": 25, "disagree": 2, "too_close_to_tell": 9}}, "PBE0-D3(BJ) against ωB97M-V": {"on_each_member's_sign": {"agree": 8, "disagree": 0, "too_close_to_tell": 1}, "on_each_pair's_order": {"agree": 27, "disagree": 0, "too_close_to_tell": 9}, "mean_difference": 2.17, "mean_absolute_difference_as_percent_of_the_mean_size": 27.9, "mean_absolute_difference_in_changes_between_members_as_percent_of_their_mean_size": 25.9}, "r²SCAN-D4 against ωB97M-V": {"on_each_member's_sign": {"agree": 8, "disagree": 0, "too_close_to_tell": 1}, "on_each_pair's_order": {"agree": 27, "disagree": 0, "too_close_to_tell": 9}, "mean_difference": 0.467, "mean_absolute_difference_as_percent_of_the_mean_size": 10.6, "mean_absolute_difference_in_changes_between_members_as_percent_of_their_mean_size": 31.0}, "LC-ωPBE-D3(BJ) against ωB97M-V": {"on_each_member's_sign": {"agree": 8, "disagree": 0, "too_close_to_tell": 1}, "on_each_pair's_order": {"agree": 28, "disagree": 0, "too_close_to_tell": 8}, "mean_difference": 2.2, "mean_absolute_difference_as_percent_of_the_mean_size": 28.4, "mean_absolute_difference_in_changes_between_members_as_percent_of_their_mean_size": 19.4}, "CCSD(T) against ωB97M-V": {"on_each_member's_sign": {"agree": 8, "disagree": 0, "too_close_to_tell": 1}, "on_each_pair's_order": {"agree": 27, "disagree": 2, "too_close_to_tell": 7}, "mean_difference": 1.26, "mean_absolute_difference_as_percent_of_the_mean_size": 19.3, "mean_absolute_difference_in_changes_between_members_as_percent_of_their_mean_size": 39.2}}}]}